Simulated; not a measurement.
{"title": "Further dissociation, on bare TiN(100): first MoO₂Cl₂ dissociates at its bond to Cl; and in this step the fragment gives Cl to the face", "sort": "further dissociation", "process": "Steps of this sort occur in chemical vapour and atomic layer deposition. These molecules and this surface are one of many combinations that were calculated for comparison, and need not be a working process.", "equation": "MoO₂Cl* → MoO₂* + Cl*", "notation": "A star marks what is bound to the surface.", "surface": "bare TiN(100), carrying the product of MoO₂Cl₂ → MoO₂Cl* + Cl*. Its Mo atom is bonded to one N and one Ti of the face's own", "molecules": ["MoO₂Cl₂, dichlorodioxomolybdenum"], "series": [{"series": "on several surfaces: first MoO₂Cl₂ dissociates at its bond to Cl; and in this step the fragment gives Cl to the face", "what_changes": "the surface", "here": "bare TiN(100)"}, {"series": "on bare TiN(100): MoO₂Cl₂ loses one Cl after another, the first as it arrives from the gas", "what_changes": "the number of ligands already lost", "here": 1}], "method": {"slab": "The slab was cut from the bulk crystal, with 4 atomic layers. The lowest 2 are held at the bulk's places. The cell has r²SCAN+rVV10's own lattice constants. For this record DFT relaxed all but the 52 held atoms of the slab's 109 (MoTi₅₂N₅₂O₂Cl₂), in a periodic cell of 10.77 by 10.77 Å at 90° (1.16 nm²) that is 22.5 Å high.", "dft": "Plane-wave PAW DFT in our DFT code, with a cutoff of 540 eV (around which the plane waves fade out), a 3×3 mesh of k-points centred on Γ, Gaussian smearing of 0.2 eV and a dipole correction. Structures were converged on r²SCAN+rVV10's own forces, to 0.03 eV/Å unless a doubt says otherwise, by our optimiser, in which a learned potential only chooses the next point. Each energy is then a single point with a search for lower electronic states, magnetic ones included. The values in rev-vdW-DF2 and RPBE are such single points on r²SCAN+rVV10's structures, and not those methods' own minima or saddles. RPBE has no dispersion term, so can put a state that dispersion binds, as it does a large adsorbed molecule, far too high.", "search": "Paths were searched with the potential PET-MAD (PET-MAD-S 1.6, learned from r²SCAN without spin), with D3(BJ) added. From 3 choices of reacting atoms it relaxed 218 poses with the bonds half made, tried to climb from 4 of them to saddles, and drove the bonds from 20 other starts, and found 22 paths, repeats included. The choices were of these sorts: towards a Ti atom bonded to one Cl and five N; towards a Ti atom bonded to five N. A second learned potential made 122 further searches for saddles. 6 of the lowest paths were then tried in DFT. The record gives one that runs downhill from the gas if there is one, and otherwise the lowest, preferring those without side reactions. Each saddle has a negative curvature in DFT, and was followed down on both sides. A lower path, or another reaction altogether, may exist.", "zero_point_terms": "They are harmonic, from the vibrations of 11 atoms at and around the reacting bonds, with all the others held. Each is for r²SCAN+rVV10's own states, and needn't suit a method whose value is between others.", "warnings": "The optimiser's points go through the program's interface for dynamics, which can warn of a trajectory's energy whenever the search jumps to an unrelated structure. A real change of electronic state at a given structure shows against its single point, and is then listed as a doubt."}, "known_errors": ["This sort of step hasn't been checked against measurements. Where 17 of our saddles' energies from the gas were set against experiments, mostly for small molecules on silicon and metals, r²SCAN+rVV10 was off by 0.38 eV on average (70% of their mean size), and too low in 16. On the same structures the error was 0.30 eV (55%) in rev-vdW-DF2, 0.28 eV (51%) in RPBE.", "In 97 random steps of this kind, searched with one potential, a second search with twice the tries found a path more than 0.1 eV lower, or one with no barrier, in 16, where barriers averaged 0.9 eV. Three slower ones hadn't ended, and neither search can find a mechanism that wasn't among its routes.", "On our structures, mostly of non-metals, VASP's single points repeated 133 of r²SCAN+rVV10's barriers to 0.008 eV on average (1% of their mean size), and 159 reaction energies to 0.012 eV (1%). A finer k-mesh moved such values by under 0.01 eV on average (under 1%), and by 0.17 eV at most.", "Reactions weren't tested so.", "Energies are electronic ones, extrapolated to no smearing, with no zero-point, thermal or entropy terms and no spin–orbit coupling. They hold for this slab and coverage, and the slab's size wasn't varied for this case."], "doubts": ["Some of these results are doubtful; see the notes after them."], "reacting_bonds": {"site_and_mechanism": "towards a Ti atom bonded to five N", "bonds_to_break": ["Mo105–Cl108"], "pairs_that_the_search_drew_together": ["Cl108–Ti82"]}, "outcome": "One saddle was found on the path.", "values": [{"quantity": "barrier", "definition": "The energy of the saddle less that of the surface before the step.", "eV": {"r²SCAN+rVV10": 1.22, "rev-vdW-DF2": 1.13, "RPBE": 1.17}, "agreement": "The slab's 2 methods with dispersion span 0.09 eV, or 7% of r²SCAN+rVV10's value.", "zero_point_term_to_add_eV": {"r²SCAN+rVV10": -0.01}}, {"quantity": "reverse barrier", "definition": "The energy of the saddle less that of the path's end.", "eV": {"r²SCAN+rVV10": 0.22, "rev-vdW-DF2": 0.2, "RPBE": 0.27}, "agreement": "The slab's 2 methods with dispersion span 0.02 eV, or 9% of r²SCAN+rVV10's value.", "zero_point_term_to_add_eV": {"r²SCAN+rVV10": -0.01}}, {"quantity": "reaction energy", "definition": "The energy of the path's end less that of the surface before the step. It's negative where the step releases energy. The product is the minimum in which this path ends, and may not be the lowest.", "eV": {"r²SCAN+rVV10": 1.0, "rev-vdW-DF2": 0.93, "RPBE": 0.9}, "agreement": "The slab's 2 methods with dispersion agree on the sign, and span 0.07 eV, or 7% of r²SCAN+rVV10's value. RPBE, without dispersion, has the same sign as r²SCAN+rVV10.", "zero_point_term_to_add_eV": {"r²SCAN+rVV10": -0.01}}, {"quantity": "reaction energy to the lowest product found", "definition": "The same equation's energy, to the lowest product of a separate search over sites and conformers, which a learned potential proposed and DFT relaxed. No path to that product was calculated. This case's series take this value. Its route or site, before it relaxed: towards a Ti atom bonded to five N. In it Ti82 is bonded to N69, N104, N103, N95 and N94; Mo105 is bonded to O106, O107 and N98; Cl108 is bonded to Ti91.", "eV": {"r²SCAN+rVV10": 0.37, "rev-vdW-DF2": 0.37, "RPBE": 0.38}, "agreement": "The slab's 2 methods with dispersion agree on the sign, and span 0.00 eV, or 0% of r²SCAN+rVV10's value. RPBE, without dispersion, has the same sign as r²SCAN+rVV10."}], "rate_constants": {"about": "log₁₀ of rates in s⁻¹ over one saddle at one site, by harmonic transition-state theory. Each takes its method's energies, and r²SCAN+rVV10's quantum vibrations of the atoms that the zero-point terms cover, with those under 50 cm⁻¹ raised to that. The spread is that of the methods with dispersion. It isn't the whole error, since tunnelling, other paths, anharmonic motion and the other atoms' entropy are left out. None is given where a barrier is too low for the theory, or from a molecule that the method binds by under 3kT. They haven't been checked against measurements, and aren't rates of growth or etching.", "tables": [{"of": "From the surface before the step over the saddle.", "rates": [{"celsius": 100, "log10_per_second": {"r²SCAN+rVV10": -3.5, "rev-vdW-DF2": -2.3, "RPBE": -2.9}, "spread_in_decades": 1.2}, {"celsius": 200, "log10_per_second": {"r²SCAN+rVV10": 0.0, "rev-vdW-DF2": 0.9, "RPBE": 0.5}, "spread_in_decades": 0.9}, {"celsius": 300, "log10_per_second": {"r²SCAN+rVV10": 2.3, "rev-vdW-DF2": 3.0, "RPBE": 2.7}, "spread_in_decades": 0.7}, {"celsius": 400, "log10_per_second": {"r²SCAN+rVV10": 3.9, "rev-vdW-DF2": 4.5, "RPBE": 4.2}, "spread_in_decades": 0.6}]}, {"of": "Backwards from the path's end over the saddle.", "rates": [{"celsius": 100, "log10_per_second": {"r²SCAN+rVV10": 9.3, "rev-vdW-DF2": 9.6, "RPBE": 8.7}, "spread_in_decades": 0.3}, {"celsius": 200, "log10_per_second": {"r²SCAN+rVV10": 10.0, "rev-vdW-DF2": 10.2, "RPBE": 9.5}, "spread_in_decades": 0.2}, {"celsius": 300, "log10_per_second": {"r²SCAN+rVV10": 10.4, "rev-vdW-DF2": 10.6, "RPBE": 10.0}, "spread_in_decades": 0.2}, {"celsius": 400, "log10_per_second": {"r²SCAN+rVV10": 10.7, "rev-vdW-DF2": 10.9, "RPBE": 10.3}, "spread_in_decades": 0.2}]}]}, "states": {"about": "All of these are r²SCAN+rVV10's, unless a key names another method. An atom's number is its place in the cell, and a bonded neighbour is any atom within about 1.3 times the sum of the covalent radii, which at a saddle can be a mere contact. Energies count from the surface before the step, with any arriving gas far away. An imaginary wavenumber is from DFT's curvature along a direction that the optimiser's model gave, so its size is a lower limit. A d band's centre is taken from 10 eV below the Fermi level to 5 eV above. The dipole is the whole cell's, and is positive where its positive end is on top.", "in_order": [{"state": "the surface before the step", "is": "a minimum", "energy_eV": 0.0, "lengths_Å": {"Mo105–Cl108": 2.4, "Cl108–Ti82": 3.95}, "bonded_neighbours_Å": {"Ti82": "N69 1.99, N95 2.03, N104 2.11, N94 2.13, N103 2.14", "Mo105": "O106 1.79, O107 1.87, N103 2.08, Cl108 2.40", "Cl108": "Mo105 2.40, Ti91 2.55"}, "bader_charges_e": {"Ti82": 1.84, "Mo105": 1.69, "Cl108": -0.65}, "work_function_eV": 4.31, "d_band_centres_from_the_fermi_level_eV": {"Ti82": 0.61, "Mo105": -0.81}, "dipole_e_Å": -1.14}, {"state": "the path's start", "is": "a minimum", "energy_eV": 0.01, "lengths_Å": {"Mo105–Cl108": 2.4, "Cl108–Ti82": 2.57}, "other_bonds_since_the_reactants": "Ti84–Cl109 formed, and Ti83–Cl109 and Ti91–Cl108 parted"}, {"state": "the saddle", "is": "a saddle", "energy_eV": 1.22, "lengths_Å": {"Mo105–Cl108": 3.76, "Cl108–Ti82": 2.73}, "imaginary_wavenumber_per_cm": 38, "bonded_neighbours_Å": {"Ti82": "N95 2.07, N69 2.13, N104 2.14, N94 2.15, N103 2.20, Cl108 2.73", "Mo105": "O106 1.81, O107 1.82, N103 1.95", "Cl108": "Ti86 2.54, Ti82 2.73"}, "bader_charges_e": {"Ti82": 1.83, "Mo105": 1.48, "Cl108": -0.69}, "work_function_eV": 4.74, "dipole_e_Å": -1.42, "other_bonds_since_the_reactants": "Ti84–Cl109 and Ti86–Cl108 formed, and Ti83–Cl109 and Ti91–Cl108 parted"}, {"state": "the path's end", "is": "a minimum", "energy_eV": 1.0, "lengths_Å": {"Mo105–Cl108": 4.89, "Cl108–Ti82": 3.84}, "bonded_neighbours_Å": {"Ti82": "N69 2.02, N95 2.04, N104 2.11, N94 2.14, N103 2.18", "Mo105": "O106 1.81, O107 1.81, N103 1.94", "Cl108": "Ti86 2.27"}, "bader_charges_e": {"Ti82": 1.81, "Mo105": 1.44, "Cl108": -0.62}, "work_function_eV": 4.78, "dipole_e_Å": -1.45, "other_bonds_since_the_reactants": "Ti84–Cl109 and Ti86–Cl108 formed, and Ti83–Cl109 and Ti91–Cl108 parted"}]}, "structures": {"about": "Positions in Å of the reacting groups and the atoms that hold them, with the vacuum along +z. The slab is periodic in its plane, so two bonded atoms may be printed a cell apart. The minima and saddles are r²SCAN+rVV10's.", "the path's start": "N69 9.94 4.14 10.27; Ti82 9.97 4.15 12.38; Ti86 12.43 2.49 12.23; N94 10.39 2.05 12.34; N95 12.03 4.56 12.36; N103 7.85 3.81 12.38; N104 9.53 6.24 12.34; Mo105 7.85 3.13 14.35; O106 5.99 3.37 14.44; O107 8.22 1.38 14.49; Cl108 9.83 4.35 14.94", "the saddle": "N69 9.94 4.14 10.29; Ti82 10.05 4.15 12.42; Ti86 12.41 2.51 12.39; N94 10.33 2.03 12.23; N95 12.06 4.62 12.24; N103 7.89 3.75 12.42; N104 9.56 6.24 12.37; Mo105 7.66 3.28 14.29; O106 5.86 3.49 14.45; O107 8.38 1.62 14.44; Cl108 11.40 3.24 14.60", "the path's end": "N69 9.94 4.14 10.27; Ti82 10.02 4.19 12.29; Ti86 12.44 2.48 12.52; N94 10.37 2.07 12.30; N95 12.02 4.58 12.34; N103 7.89 3.75 12.40; N104 9.55 6.25 12.36; Mo105 7.60 3.34 14.28; O106 5.81 3.51 14.45; O107 8.42 1.73 14.45; Cl108 12.39 2.49 14.80"}, "notes_on_the_results": {"doubts": ["By the path's start, Ti84–Cl109 formed too. The equation doesn't show that, and the energies include it."]}, "run_times": ["search for the lowest product with the learned potential PET-MAD and D3(BJ), 2 runs (109 atoms): 207 to 318 s each on 16 vCPUs (AMD EPYC, Intel Xeon).", "first guesses at the step's saddles with the learned potential PET-MAD and D3(BJ), 2 runs (109 atoms): 361 to 365 s each on 16 vCPUs (AMD EPYC).", "relaxations with a learned potential, and not DFT, 2 runs (109 atoms): 20 to 51 s each on one shared H100.", "checks of the proposed structures with the learned potential PET-MAD and D3(BJ), 3 runs (109 atoms): 12 to 217 s each on 8 vCPUs (AMD EPYC, Intel Xeon).", "r²SCAN+rVV10 relaxation in our DFT code, with the learned potential PET-MAD choosing the steps, 7 runs (104 to 109 atoms): 135 to 317 s each on 16 vCPUs (AMD EPYC, Intel Xeon).", "r²SCAN+rVV10 single point in our DFT code, with a search for lower electronic states, 10 runs (104 to 109 atoms): 477 to 1,202 s each on 16 vCPUs (AMD EPYC).", "r²SCAN+rVV10 relaxation of a molecule in our DFT code, with the learned potential PET-MAD choosing the steps (5 atoms): 17 s on 8 vCPUs (AMD EPYC).", "r²SCAN+rVV10 single point of a molecule in our DFT code, with a search for lower electronic states (5 atoms): 25 s on 8 vCPUs (AMD EPYC).", "search for the step's paths with the learned potential PET-MAD and D3(BJ) (109 atoms): 2,986 s on 16 vCPUs (AMD EPYC).", "searches for saddles and their ends with a learned potential, and not DFT, 3 runs (109 atoms): 13 to 148 s each on one shared H100.", "turning groups about their bonds, with no energies: 2 s on 4 vCPUs (AMD EPYC).", "r²SCAN+rVV10 search for saddles and their ends in our DFT code, with the learned potential PET-MAD choosing the steps (109 atoms): 3,035 s on 16 vCPUs (AMD EPYC).", "rev-vdW-DF2 single point in our DFT code, with a search for lower electronic states, 2 runs (109 atoms): 396 to 401 s each on 16 vCPUs (AMD EPYC).", "RPBE single point in our DFT code, with a search for lower electronic states, 2 runs (109 atoms): 284 to 286 s each on 16 vCPUs (AMD EPYC).", "rev-vdW-DF2 single points on 2 structures in our DFT code, with a search for lower electronic states (109 atoms): 993 s on 16 vCPUs (AMD EPYC).", "RPBE single points on 2 structures in our DFT code, with a search for lower electronic states (109 atoms): 866 s on 16 vCPUs (AMD EPYC).", "r²SCAN+rVV10 force constants by finite differences in our DFT code, 3 runs (109 atoms): 2,209 to 6,615 s each on 16 vCPUs (AMD EPYC, Intel Xeon)."]}